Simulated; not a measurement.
{"material": "amorphous SiO₂/largely crystalline HfO₂ with an oxide layer of 75% In and 25% Ta", "family": "dipole layers between amorphous silica and largely crystalline hafnia", "design": {"dopant": "Ta", "codopant": "In", "share": 75}, "added_cations_1e14_per_cm2": {"In": 5.44, "Ta": 1.81}, "method": "Learned potentials made this structure. NEP89 quenched the two films, and PET-MAD relaxed them, and then, with every mass set to 25 u, melted the middle of the stack at 5000 K, held it at 3200 K for 4.5 ps, cooled it to 1400 K in 9 ps and then to 100 K, and relaxed it. r²SCAN at 500 eV (PAW, Γ point, dipole correction) then relaxed it for up to 12 steps, towards 0.12 eV/Å. Atoms tagged 0 stayed where the potentials put them, and those tagged 2 moved as one body. The undoped stacks' and crystalline oxides' values were calculated beforehand in the DFT code, with the same PAW files. A threshold shift is the vacuum step of a blank, which is the same stack with a layer of HfO₂, less this stack's.", "check_against_measurements": "This method missed its check: for six elements, differences between mean shifts were 0.32 V off, where 0.25 was allowed and predicting no change gives 0.44. That supports a large change's direction, and not its size. The other quantities are unchecked. No measured shift was compared for In.", "limits": "There is no silicon channel, gate metal or fixed charge, and the layer was put at the interface by hand. The potentials have no explicit long-range electrostatics. PET-MAD's energies favour large dipoles more than r²SCAN's do, so it probably exaggerates differences between layers. The slab's free faces can set its gap. The melt's height is fixed by an assumed volume for each oxide, which the added thickness mostly repeats.", "note": "This is one small glass. Its step scatters from glass to glass by 0.6 to 1.2 V, depending on the layer, so only the mean of many is a prediction. A state's shares are as the DFT code divides it among the atoms, and another division would give other shares.", "zero_of_the_shifts": "The blank only adds HfO₂ to HfO₂, which should shift nothing, yet its vacuum step lies 0.26 ± 0.05 V from that of the stack with no layer, for an unknown cause. So the zero of these shifts is unsure by about that much, and those from the blank were mostly more negative than the measured ones. This layer's mean shift is negative from the blank and positive from the stack with no layer, so the calculation doesn't show which way it moves a threshold.", "threshold_shift_of_all_cells_V": {"mean": -0.159, "standard_error": 0.066, "cells": 127, "mean_from_the_stack_with_no_layer": 0.106}, "r2SCAN": {"vacuum_step_hafnia_less_silica_eV": -1.686, "slab_gap_eV": 3.647, "highest_filled_state_shares": {"O": 0.95, "Si": 0.0, "Hf": 0.04, "Ta": 0.0, "In": 0.0}, "lowest_empty_state_shares": {"O": 0.54, "Si": 0.06, "Hf": 0.02, "Ta": 0.02, "In": 0.38}, "threshold_shift_V": -0.004, "largest_force_left_eV_per_angstrom": 0.328, "dopants": {"In": {"effective_coordination_number": 4.21, "oxygen_bond_angstrom": 2.072, "share_of_its_oxygens_on_Si": 0.58, "share_of_its_oxygens_on_Hf": 0.46}, "Ta": {"effective_coordination_number": 5.1, "oxygen_bond_angstrom": 1.953, "share_of_its_oxygens_on_Si": 0.09, "share_of_its_oxygens_on_Hf": 0.73}}, "Si_O_Si_bridges": 40, "oxygens_on_one_Si": 16, "O_O_bonds": 0}, "structure_from_the_learned_potentials": {"cell_angstrom": [10.5, 10.5, 29.0], "elements": "O O O O O O O O O Si O O Si Si O Si Si Si O O O O O O O Si O O O O O Si O O O O O O O O O O Si Si Si O Si O O O Si O O O Si Si O O Si Si Si O Si O Si Si O O Si O Si Si O Hf O O O O O O O Hf Hf O O O Hf Hf O Hf O O O Hf Hf O Hf O O O Hf O O O O O O Hf O O O O Hf O O Hf O Hf Hf O O O O Hf O Hf O O O O O Hf O Hf Hf O Hf Hf O Hf O Hf O O O O O O Ta O O Ta In O O O In In O O O In In O In O", "tags": "1001000100101011101011011101100011011110001100100000001011101111101100002221211212211121211222111111121212112122211111221221121112222212212221221111111111111111111111", "positions_angstrom": [[2.551, 2.807, 10.012], [7.977, 2.748, 6.821], [0.426, 9.484, 7.403], [5.547, 7.636, 12.896], [2.584, 2.646, 5.693], [4.185, 0.449, 6.154], [9.515, 9.741, 5.216], [2.41, 2.414, 12.527], [2.039, 4.202, 7.719], [7.746, 1.691, 8.016], [1.604, 0.381, 10.328], [6.371, 1.012, 7.559], [2.631, 1.261, 9.447], [0.568, 9.525, 5.777], [4.05, 10.335, 17.934], [5.257, 5.026, 9.651], [2.054, 3.606, 11.35], [9.56, 9.828, 8.191], [6.721, 10.35, 10.077], [1.297, 8.131, 5.279], [8.969, 5.775, 10.1], [4.164, 0.659, 9.656], [8.597, 4.931, 5.579], [0.204, 9.627, 16.064], [7.818, 2.251, 9.515], [3.461, 2.502, 13.876], [0.085, 3.268, 6.191], [0.446, 3.937, 11.111], [5.674, 6.215, 10.647], [8.351, 9.051, 7.435], [9.152, 0.88, 8.021], [5.559, 10.349, 6.812], [9.924, 1.65, 12.884], [2.739, 4.881, 12.043], [2.138, 6.81, 7.455], [1.137, 7.385, 14.966], [9.313, 9.461, 9.779], [8.415, 10.143, 12.197], [7.378, 8.07, 11.033], [9.245, 4.48, 8.163], [2.243, 1.184, 7.846], [7.773, 6.522, 7.53], [0.049, 5.512, 10.666], [5.829, 7.655, 11.32], [9.147, 3.828, 6.655], [1.614, 5.299, 5.396], [8.605, 0.844, 13.28], [8.038, 7.598, 5.194], [1.598, 0.23, 5.443], [6.657, 4.666, 8.79], [1.607, 3.85, 6.201], [4.051, 5.562, 8.713], [10.165, 6.702, 6.559], [6.602, 9.758, 5.672], [7.994, 9.531, 10.747], [1.216, 6.734, 6.12], [1.178, 9.658, 13.548], [3.479, 0.954, 14.261], [5.201, 9.908, 9.577], [2.69, 1.112, 6.276], [6.61, 3.11, 13.812], [1.345, 5.828, 9.663], [9.742, 0.491, 16.123], [4.809, 8.71, 10.598], [1.308, 8.998, 14.969], [8.066, 5.465, 8.711], [5.01, 3.684, 10.485], [7.18, 1.696, 13.11], [8.619, 6.443, 6.158], [5.19, 9.317, 8.044], [2.451, 5.576, 8.468], [8.099, 9.102, 5.823], [5.509, 3.906, 21.989], [4.04, 7.407, 23.376], [2.744, 2.16, 23.751], [9.988, 4.126, 17.816], [5.186, 9.157, 23.802], [9.39, 5.667, 19.886], [1.72, 5.532, 16.77], [8.039, 3.908, 21.799], [4.988, 3.06, 13.657], [6.626, 5.657, 22.28], [1.375, 2.16, 22.277], [0.092, 4.743, 14.572], [1.676, 7.636, 18.099], [5.038, 6.062, 16.31], [1.376, 9.159, 22.274], [2.991, 7.03, 16.327], [10.437, 2.157, 23.803], [2.962, 0.334, 19.64], [1.444, 0.348, 18.289], [2.745, 9.162, 23.749], [2.743, 5.663, 23.75], [4.039, 0.407, 23.379], [8.288, 3.956, 19.662], [1.761, 2.159, 20.212], [3.065, 3.795, 19.591], [6.879, 5.641, 20.081], [4.525, 3.943, 18.135], [7.392, 3.547, 15.122], [5.552, 9.114, 18.577], [2.789, 7.409, 21.792], [1.594, 9.108, 20.138], [5.184, 5.656, 23.802], [3.602, 6.703, 14.423], [7.994, 5.66, 23.756], [6.873, 2.239, 20.109], [5.57, 5.717, 18.337], [0.259, 3.909, 21.99], [9.312, 2.149, 19.731], [0.26, 7.409, 21.989], [10.438, 9.158, 23.802], [9.29, 7.408, 23.382], [9.254, 0.245, 17.681], [6.894, 9.154, 20.168], [1.089, 3.739, 16.03], [4.221, 7.498, 18.056], [0.296, 9.186, 18.41], [4.038, 3.906, 23.38], [8.04, 0.408, 21.797], [5.499, 8.798, 15.687], [7.996, 2.16, 23.757], [8.041, 7.407, 21.798], [0.346, 5.856, 18.397], [6.977, 3.893, 18.109], [6.627, 2.159, 22.282], [4.134, 5.691, 19.812], [6.804, 7.456, 18.232], [4.194, 9.108, 20.087], [2.789, 0.409, 21.793], [5.511, 0.409, 21.99], [9.292, 0.407, 23.38], [0.261, 0.408, 21.986], [1.375, 5.66, 22.276], [2.988, 7.434, 19.725], [5.186, 2.157, 23.806], [6.627, 9.158, 22.279], [8.126, 0.451, 19.659], [5.513, 7.407, 21.989], [9.289, 3.908, 23.383], [7.995, 9.161, 23.755], [8.238, 7.418, 19.664], [2.787, 3.909, 21.795], [10.437, 5.659, 23.804], [1.624, 5.615, 19.981], [7.218, 4.187, 12.678], [2.721, 9.074, 15.802], [0.115, 6.391, 12.022], [5.706, 2.357, 18.248], [9.372, 9.275, 19.829], [2.662, 3.443, 14.916], [5.594, 7.172, 14.756], [6.864, 3.061, 10.975], [9.629, 7.438, 18.089], [2.009, 3.321, 17.918], [5.318, 1.825, 16.546], [1.114, 0.674, 12.248], [8.606, 5.042, 14.261], [4.244, 1.997, 19.567], [6.59, 0.438, 18.344], [7.357, 6.577, 14.727], [4.286, 0.075, 15.877], [0.405, 2.141, 18.49], [8.707, 0.408, 14.875], [1.65, 6.056, 13.378], [0.106, 1.878, 16.175]]}, "structure_after_r2SCAN": {"cell_angstrom": [10.5, 10.5, 29.0], "elements": "O O O O O O O O O Si O O Si Si O Si Si Si O O O O O O O Si O O O O O Si O O O O O O O O O O Si Si Si O Si O O O Si O O O Si Si O O Si Si Si O Si O Si Si O O Si O Si Si O Hf O O O O O O O Hf Hf O O O Hf Hf O Hf O O O Hf Hf O Hf O O O Hf O O O O O O Hf O O O O Hf O O Hf O Hf Hf O O O O Hf O Hf O O O O O Hf O Hf Hf O Hf Hf O Hf O Hf O O O O O O Ta O O Ta In O O O In In O O O In In O In O", "tags": "1001000100101011101011011101100011011110001100100000001011101111101100002221211212211121211222111111121212112122211111221221121112222212212221221111111111111111111111", "positions_angstrom": [[2.33, 2.645, 9.992], [7.977, 2.748, 6.821], [0.426, 9.484, 7.403], [5.499, 7.61, 12.816], [2.584, 2.646, 5.693], [4.185, 0.449, 6.154], [9.515, 9.741, 5.216], [1.926, 2.153, 12.424], [2.039, 4.202, 7.719], [7.746, 1.691, 8.016], [1.386, 0.189, 10.172], [6.371, 1.012, 7.559], [2.481, 1.124, 9.442], [0.568, 9.525, 5.777], [3.652, 9.966, 17.654], [5.226, 4.869, 9.606], [1.777, 3.413, 11.295], [9.56, 9.828, 8.191], [6.524, 10.302, 10.18], [1.297, 8.131, 5.279], [8.951, 5.872, 10.039], [4.003, 0.517, 9.756], [8.597, 4.931, 5.579], [-0.202, 9.227, 15.832], [7.768, 2.245, 9.511], [3.058, 2.104, 13.688], [0.085, 3.268, 6.191], [0.244, 3.931, 11.017], [5.452, 5.93, 10.812], [8.351, 9.051, 7.435], [9.152, 0.88, 8.021], [5.559, 10.349, 6.812], [9.471, 1.346, 12.696], [2.629, 4.564, 12.006], [2.138, 6.81, 7.455], [0.832, 7.045, 14.719], [9.187, 9.44, 9.772], [8.138, 9.689, 12.183], [7.146, 7.855, 10.669], [9.245, 4.48, 8.163], [2.243, 1.184, 7.846], [7.773, 6.522, 7.53], [-0.013, 5.52, 10.56], [5.66, 7.453, 11.224], [9.147, 3.828, 6.655], [1.614, 5.299, 5.396], [8.209, 0.482, 13.152], [8.038, 7.598, 5.194], [1.598, 0.23, 5.443], [6.657, 4.666, 8.79], [1.607, 3.85, 6.201], [4.051, 5.562, 8.713], [10.165, 6.702, 6.559], [6.602, 9.758, 5.672], [7.81, 9.32, 10.643], [1.216, 6.734, 6.12], [0.763, 9.372, 13.342], [3.124, 0.528, 13.934], [5.038, 9.779, 9.594], [2.69, 1.112, 6.276], [6.175, 2.691, 13.648], [1.346, 5.794, 9.649], [9.366, 0.103, 15.922], [4.629, 8.494, 10.49], [0.928, 8.668, 14.737], [8.066, 5.465, 8.711], [4.855, 3.422, 10.166], [6.73, 1.242, 12.934], [8.619, 6.443, 6.158], [5.19, 9.317, 8.044], [2.451, 5.576, 8.468], [8.099, 9.102, 5.823], [5.116, 3.49, 21.682], [3.646, 6.991, 23.07], [2.35, 1.744, 23.445], [9.516, 3.737, 17.546], [4.793, 8.74, 23.495], [9.005, 5.261, 19.605], [1.339, 5.168, 16.43], [7.645, 3.492, 21.492], [4.571, 2.659, 13.404], [6.232, 5.24, 21.973], [0.982, 1.743, 21.97], [-0.397, 4.269, 14.356], [1.296, 7.227, 17.806], [4.625, 5.7, 16.007], [0.983, 8.742, 21.968], [2.61, 6.674, 16.08], [10.044, 1.74, 23.496], [2.577, -0.074, 19.343], [1.037, -0.051, 18.018], [2.351, 8.745, 23.442], [2.349, 5.246, 23.444], [3.646, -0.01, 23.072], [7.904, 3.552, 19.346], [1.376, 1.741, 19.917], [2.673, 3.409, 19.314], [6.487, 5.222, 19.776], [4.108, 3.542, 17.828], [6.938, 3.072, 14.984], [5.171, 8.706, 18.214], [2.396, 6.992, 21.485], [1.204, 8.688, 19.838], [4.791, 5.24, 23.495], [3.385, 6.596, 14.131], [7.6, 5.243, 23.449], [6.464, 1.832, 19.79], [5.176, 5.289, 18.056], [-0.134, 3.493, 21.683], [8.907, 1.74, 19.465], [-0.133, 6.993, 21.682], [10.044, 8.742, 23.495], [8.897, 6.992, 23.075], [8.86, -0.155, 17.457], [6.496, 8.738, 19.834], [0.656, 3.375, 15.735], [3.828, 7.079, 17.782], [-0.092, 8.767, 18.153], [3.645, 3.49, 23.073], [7.646, -0.008, 21.491], [5.206, 8.481, 15.711], [7.602, 1.744, 23.45], [7.647, 6.991, 21.491], [-0.038, 5.427, 18.116], [6.564, 3.487, 17.814], [6.233, 1.742, 21.975], [3.753, 5.288, 19.532], [6.42, 7.017, 17.925], [3.81, 8.7, 19.768], [2.396, -0.008, 21.486], [5.118, -0.008, 21.683], [8.898, -0.01, 23.074], [-0.133, -0.008, 21.679], [0.981, 5.244, 21.969], [2.608, 7.037, 19.439], [4.792, 1.741, 23.5], [6.234, 8.742, 21.972], [7.722, 0.035, 19.358], [5.12, 6.991, 21.682], [8.896, 3.491, 23.077], [7.602, 8.744, 23.448], [7.844, 7.008, 19.358], [2.393, 3.492, 21.489], [10.043, 5.242, 23.498], [1.235, 5.226, 19.701], [6.832, 3.723, 12.525], [2.337, 8.752, 15.574], [0.108, 6.466, 11.855], [5.301, 1.955, 17.952], [8.977, 8.856, 19.556], [2.328, 2.969, 14.822], [5.343, 6.93, 14.622], [6.418, 2.402, 10.884], [9.254, 7.02, 17.81], [1.519, 3.06, 17.714], [4.946, 1.447, 16.227], [0.667, 0.392, 12.033], [8.147, 4.561, 14.113], [3.837, 1.602, 19.26], [6.194, 0.045, 18.036], [7.027, 6.179, 14.622], [3.896, -0.277, 15.611], [0.008, 1.751, 18.231], [8.282, 0.061, 14.729], [1.658, 6.034, 13.045], [-0.25, 1.466, 15.944]]}, "run_times": ["melt and quench of 2 cells with the learned potential PET-MAD, 64 runs (166 atoms): 2,047 to 6,101 s each on 4 vCPUs (AMD EPYC, Intel Xeon).", "r²SCAN relaxation, 128 runs (166 atoms): 127 to 1,337 s each on 16 vCPUs (AMD EPYC, Intel Xeon).", "HSE06 single point, 4 runs (166 atoms): 655 to 1,292 s each on 16 vCPUs (AMD EPYC, Intel Xeon)."]}